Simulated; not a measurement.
{"formula": "CaAu2In4", "space_group": "Cmmm", "property": "orbital make-up of the electronic states", "method": {"name": "r²SCAN, with Löwdin's projections of the states", "program": "our DFT code", "known_error": "In our tests on 61 crystals, our DFT code and VASP agreed within 0.05 eV on a centre and 1 point on a share nine times in ten, but another choice of orbitals often changes a share by 10 to 60% of itself, and typically moves a centre by 0.1 eV, or by 0.3 for an early metal's d and 0.7 for a metal's p."}, "notes": ["Our DFT code projects the states on free atoms' orbitals, made orthogonal by Löwdin's method, and our own script averages over energy, so counts and shares are approximate.", "A shell's centre is the mean energy of the middle 80% of its filled states, over all its element's atoms, and its marks are the means around their 10% and 90% points. Its count includes its share of the bonds, so a formally empty shell has one too.", "Energies are from the Fermi level, and states are counted down to −12 eV, or −17 for In 5s and In 5p. A shell may have gaps between its marks, so its centre is a mean and needn't be a level. Weight in a distant band can pull a mark far out, and the centre too.", "Densities of states are of both spins, and are converged to about 5%, except beside narrow peaks and in dips. Those at the Fermi level are averaged over about 0.1 eV, so beside a steep edge they take in its tail.", "The rest of the states lies in shells that aren't named, such as most elements' outer s, or in no orbital, as between the atoms. Most metals' empty p shells aren't projected on, so their neighbours' counts and shares take in part of that weight.", "The empty d shell of Ca is projected on for the shares, and not for the counts.", "The d shell of Ca is wide enough to take in part of the neighbours' states, so its weight at the Fermi level can be too high.", "These states are calculated without spin–orbit coupling, which would split Au 5d and In 5p."], "values": {"filled_shells": {"Au 5d": {"electrons_per_atom": 9.7, "centre_eV": -4.84, "lower_mark_eV": -5.9, "upper_mark_eV": -3.5}, "In 5s": {"electrons_per_atom": 1.2, "centre_eV": -5.25, "lower_mark_eV": -9.1, "upper_mark_eV": -1.2}, "In 5p": {"electrons_per_atom": 2.1, "centre_eV": -3.68, "lower_mark_eV": -8.0, "upper_mark_eV": -0.6}}, "states_at_the_fermi_level_per_eV_per_atom": 0.29, "mean_states_per_eV_per_atom_in_ranges_from_the_fermi_level": {"−1.5 to 0 eV": 0.37, "−0.3 to 0 eV": 0.32, "0 to 0.3 eV": 0.3, "0 to 1.5 eV": 0.44}, "shares_at_the_fermi_level_percent": {"In 5p": 55, "In 5s": 14, "Ca 3d": 10, "Au 5d": 6, "the rest": 15}, "states_at_the_fermi_level_per_eV_per_atom_of_its_element": {"Ca 3d": 0.2, "Au 5d": 0.06, "In 5s": 0.071, "In 5p": 0.28}}, "structure": {"cell": {"a": 4.452, "b": 17.736, "c": 4.284}, "sites": [["Ca", "2a", 0, 0, 0], ["Au", "4j", 0, 0.4248, 0.5], ["In", "4i", 0, 0.3153, 0], ["In", "4j", 0, 0.1724, 0.5]], "relaxed_in": "r²SCAN", "starting_structure": "a calculated one from the Alexandria database"}, "ground_state": {"method": "r²SCAN", "program": "our DFT code", "energy_above_hull_meV_per_atom": 119, "magnetic_order": "none"}, "notes_on_the_results": {"notes": ["Within 1.5 eV of the Fermi level the density of states, per eV and atom and averaged over about 0.1 eV, is highest (0.57) at +1.25 eV. Within 1.5 eV of the Fermi level it is lowest (0.29) at +0.05 eV."]}, "run_times": {"this_property": ["Our DFT code, r²SCAN single point with density of states, 2 runs (7 atoms, 8×8×8 k-mesh, 15×15×15 k-mesh for the density of states): 36 to 40 s each on 16 vCPUs (Intel Xeon).", "Of these, the runs added for the analysis of the shells (methods run: r²SCAN) used 11 vCPU-minutes.", "Of these, the runs added for the analysis of the Fermi level (methods run: r²SCAN) used 9.6 vCPU-minutes.", "A calculation may also rest on runs that weren't added for it."]}}